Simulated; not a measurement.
{"material": "amorphous La₆₀Zr₄₀ oxynitride with 10% N", "nominal_atomic_percent": {"La": 22.91, "N": 6.18, "O": 55.64, "Zr": 15.27}, "how_its_cells_were_made": "The learned potential PET-MAD-S 1.6 cooled 6 melts of about 98 atoms (starting temperature 3800 to 4300 K) at 86 to 250 K/ps, with its pressure corrected to DFT's, to 45% of their starting temperature, and then to 300 K in a few ps. VASP, in r²SCAN+rVV10 without spin, then relaxed each glass's atoms and volume at 0 K. Springs kept the hot anions from pairing. So fast a quench leaves more disorder than a real glass has, and the composition may really crystallise or unmix.", "cell": "Number 5 of 6. One cell's values scatter about the glass's.", "atoms_in_the_cell": {"La": 22, "N": 6, "O": 54, "Zr": 15}, "structure": {"method": "A learned potential's quench, last relaxed in r²SCAN+rVV10 by our DFT code.", "cubic_cell_side_angstrom": 11.494, "positions_angstrom": {"La": [[5.41, 5.82, 9.16], [0.37, 9.73, 6.78], [9.11, 5.77, 1.25], [1.4, 7.46, 11.28], [0.41, 4.08, 8.33], [3.49, 4.23, 6.16], [4.25, 9.32, 8.93], [1.18, 11.45, 1.86], [9.4, 7.34, 8.89], [9.65, 9.9, 0.29], [9.87, 2.43, 3.11], [4.18, 1.97, 3.09], [1.27, 1.56, 5.46], [7.5, 9.78, 6.19], [10.66, 2.07, 11.08], [5.15, 0.22, 0.05], [6.99, 3.19, 0.06], [9.65, 1.42, 6.67], [4.7, 5.52, 2.2], [6.98, 5.51, 5.26], [11.02, 5.51, 5.2], [1.75, 0.75, 9.07]], "N": [[2.13, 8.65, 1.86], [4.01, 6.95, 7.6], [4.8, 1.81, 6.8], [8.18, 9.8, 3.84], [6.2, 10.07, 1.94], [5.08, 9.69, 6.69]], "O": [[4.37, 2.57, 10.96], [9.94, 5.33, 7.41], [8.07, 7.99, 1.07], [9.41, 0.26, 10.21], [2.43, 11.11, 6.97], [11.26, 0.52, 3.9], [6.59, 1.26, 9.93], [4.62, 5.96, 4.82], [1.66, 5.77, 9.46], [2.21, 8.11, 5.94], [1.28, 5.18, 0.65], [9.85, 10.56, 5.89], [9.77, 2.86, 8.81], [1.52, 6.06, 3.59], [6.53, 3.66, 9.11], [3.53, 11.44, 1.75], [5.78, 0.38, 4.53], [1.42, 5.36, 6.6], [10.83, 3.18, 5.39], [0.5, 0.1, 11.22], [0.47, 2.39, 1.86], [1.87, 2.62, 7.36], [9.14, 3.32, 0.91], [1.27, 2.87, 10.23], [5.37, 7.67, 1.92], [6.07, 7.89, 9.81], [7.28, 5.99, 7.52], [9.08, 0.28, 2.02], [6.26, 1.58, 1.76], [10.74, 4.72, 2.93], [8.58, 5.36, 10.12], [2.37, 3.34, 4.19], [2.99, 0.47, 4.38], [5.68, 3.42, 4.5], [11.48, 0.48, 7.64], [2.05, 8.64, 9.15], [3.82, 3.94, 8.83], [6.44, 7.89, 4.98], [7.09, 10.23, 10.81], [8.43, 9.48, 8.38], [7.84, 3.41, 6.46], [4.08, 0.3, 9.33], [4.08, 5.69, 11.28], [11.0, 9.8, 2.02], [11.35, 7.7, 7.64], [7.52, 0.53, 7.27], [3.71, 8.86, 4.03], [8.24, 1.37, 4.51], [0.01, 8.83, 4.48], [6.76, 5.03, 1.37], [8.31, 6.48, 3.51], [3.21, 3.73, 1.6], [10.58, 7.81, 10.94], [4.35, 9.35, 11.42]], "Zr": [[6.28, 8.55, 0.15], [1.93, 7.03, 7.83], [7.23, 0.05, 2.9], [10.16, 10.31, 3.83], [6.57, 2.01, 5.66], [7.84, 11.28, 9.23], [4.4, 7.89, 5.77], [8.37, 4.31, 8.32], [1.26, 4.24, 2.42], [4.99, 2.24, 8.88], [4.16, 11.41, 6.0], [7.21, 8.24, 3.07], [2.9, 4.09, 10.93], [4.03, 9.43, 2.1], [1.75, 8.03, 3.79]]}}, "density": {"method": "The volume that VASP's r²SCAN+rVV10 gave after the learned potential's quench.", "known_error": "It was 4% from the measured density (root mean square) in 45 oxide glasses and dense films.", "g_per_cm3": 5.88}, "thermal_conductivity": {"method": "Calculated by the harmonic theory of Allen and Feldman, in r²SCAN+rVV10 without spin, by our plane-wave PAW DFT code. That relaxed the cell's atoms again at its volume, to 0.003 eV/Å, and found its force constants by perturbation theory, at 500 eV and Γ. They were interpolated to 4×4×4 wavevectors, with the long-ranged forces of the Born charges. A mode's diffusivity sums its couplings to the others by the heat flux, and we gave that sum's delta function a Gaussian's standard deviation of 0.95 meV, which is four spacings of the lower half of the modes. The modes have Bose–Einstein statistics, and the structure is frozen at every temperature. Anharmonicity, the long free paths of sound waves, any electrons' heat and a film's interfaces are left out.", "known_error": "It usually reads low, and it failed its check on films. For about 55 bulk oxide glasses at room temperature, it gave a median 0.8 of the measured value, and 0.65 to 1.1 for eight in ten. About a quarter of those were measured as diffusivities, which we multiplied by our own heat capacities. For 19 oxide and nitride films the median was 0.8 too, but that range was 0.5 to 1.6, and it predicted the changes between one laboratory's films no better than assuming none. In–Zn and In–Ga–Zn oxides read 0.45 to 0.75, and no oxide of Hf or Zr could be checked. Other temperatures are nearly unchecked, and the cold values can be much lower still, as Si₃N₄'s was at 100 K.", "at_300_k_w_per_m_k": 0.759, "along_x_y_and_z_at_300_k_w_per_m_k": [0.759, 0.742, 0.776], "by_temperature_w_per_m_k": {"100 K": 0.413, "150 K": 0.557, "200 K": 0.653, "250 K": 0.717, "300 K": 0.759, "400 K": 0.809, "500 K": 0.835, "600 K": 0.85}}, "dielectric_response": {"method": "Perturbation theory in r²SCAN+rVV10 by our DFT code, on a shifted 2×2×2 mesh, with the ions' part from the harmonic modes at Γ. One soft mode can dominate that part in a cell.", "known_error": "These weren't themselves checked against measurements. In 356 oxide cells both constants were a median 2% above those of a method in VASP, whose static constant erred by about 25% against measured oxides. That one was 1.6 to 1.8 times too high for five of nine films with much La or Zr, and only 0.4 to 0.6 of the four highest measured constants, those of Nb₂O₅, SrTa₂O₆, LaLuO₃ and a bismuth borate.", "electronic_dielectric_constant": 4.61, "static_dielectric_constant": 25.2, "mean_born_charges_e": {"La": 4.15, "N": -3.3, "O": -2.67, "Zr": 4.84}}, "notes_on_the_results": {"remarks": ["1 of the 6 melts showed Bragg peaks at first, and ended amorphous only when cooled again, faster."]}, "run_times": ["r²SCAN+rVV10 relaxation, perturbation theory with a field and Allen–Feldman sums in our DFT code (97 atoms): 669 s on 16 vCPUs (AMD EPYC)."]}